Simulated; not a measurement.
{"formula": "ScP", "space_group": "P6_3/mmc", "property": "plasma frequency and Fermi velocity", "method": {"name": "r²SCAN", "program": "The DFT code and BoltzTraP2 26.3.1", "known_error": "In our tests on 28 metals, its plasma frequencies missed the measured ones by 13% in the median and were mostly too high, most of all in the magnets Fe and FeSn, at 1.7 and 2.6 times the measured."}, "notes": ["BoltzTraP2 interpolated the bands from 720 irreducible k-points. The sums over the Fermi surface are at 300 K, without spin–orbit coupling. The plasma frequency is Drude's, unscreened. All electrons are taken to have one mean free path λ, which isn't calculated. Correlations that make electrons heavier are left out."], "values": {"plasma_frequency_eV": 2.24, "rms_fermi_velocity_1e5_m_per_s": 5.83, "resistivity_times_mean_free_path_1e-16_ohm_m2": 59.0, "lowest_plasma_frequency_eV": 1.99, "highest_plasma_frequency_eV": 2.35, "resistivity_times_mean_free_path_along_best_axis_1e-16_ohm_m2": 53.4, "resistivity_times_mean_free_path_along_worst_axis_1e-16_ohm_m2": 74.7}, "structure": {"cell": {"a": 3.747, "c": 12.592}, "sites": [["Sc", "4f", "1/3", "2/3", 0.6215], ["P", "2a", 0, 0, 0], ["P", "2c", "1/3", "2/3", 0.25]], "relaxed_in": "r²SCAN", "starting_structure": "a calculated one from the Alexandria database"}, "ground_state": {"method": "r²SCAN", "program": "dft", "energy_above_hull_meV_per_atom": 57, "magnetic_order": "none"}, "notes_on_the_results": {"notes": ["The plasma frequency is 2.35 eV in the ab plane and 1.99 along c, with a root mean square of 2.24. On their own k-mesh, these sums have 0.11 states per eV and atom at the Fermi level.", "The resistivity times λ is 53.4 × 10⁻¹⁶ Ω m² in the ab plane and 74.7 along c, with a harmonic mean of 59.0.", "The remaining notes are on the crystal's structure and ground state.", "The crystal lies 57 meV per atom above another structure of this formula, a measured one (COD 2310238) in space group Fm-3m."]}, "run_times": {"this_property": ["r²SCAN single point with band energies, 2 runs (8 atoms, 484 k-points): 9 s (bands at 60 k-points) and 11 s (bands at 144 k-points) on 4 vCPUs.", "r²SCAN single point with band energies, 5 runs (8 atoms, 484 k-points): from 5 s (bands at 320 k-points) to 10 s (bands at 720 k-points) on 16 vCPUs, summing to 36 s.", "BoltzTraP2, band interpolation and Boltzmann transport, 4 runs (8 atoms, 6 bands): from 4 s (325 irreducible k-points) to 8 s (720 irreducible k-points) on 4 vCPUs (Intel Xeon), summing to 23 s.", "Together these used 12 vCPU-minutes."]}}